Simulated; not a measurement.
{"series": "added X (3.9 per nm², or 1/4 for each (1×1) cell of the unreconstructed face), on bare Cu(100)", "what_changes": "the halogen X", "about": "These values are gathered from the members' own records, and the series may have further members that aren't given here. A pair of members is compared in the methods that have both. The methods disagree on it if two put it in opposite orders, each by more than any stated margin, and it's otherwise too close to tell if one is within that margin. Signs are counted likewise. A percentage is null where the mean size is within the margin. Agreement between methods doesn't show that they're right.", "quantities": [{"quantity": "the mean energy of 1/2 X₂(g) → X(surface), in eV", "methods_and_checks": ["r²SCAN+rVV10, on the lowest structures that a search on learned potentials and DFT's relaxations found. A mean or a change counts from the starting surface. RPBE and rev-vdW-DF2 are single points on the r²SCAN+rVV10 structures and lattice, and of those only rev-vdW-DF2 has dispersion. The cell keeps the untreated lattice, so a modified layer can be strained. Energies have no zero-point, thermal or spin–orbit terms, and none is a barrier. Against measurements, r²SCAN+rVV10 overbound atoms on metals by a mean 12% of their bonds (28% for halogens), where RPBE erred by 5%, and its shifts of levels were off by 38%. Both missed our marks."], "members": [{"member": "F", "note": "The added atoms lie on the surface, and break none of its back bonds.", "r²SCAN+rVV10": -3.3, "RPBE": -2.65, "rev-vdW-DF2": -2.96}, {"member": "Cl", "note": "The added atoms lie on the surface, and break none of its back bonds.", "r²SCAN+rVV10": -2.5, "RPBE": -1.66, "rev-vdW-DF2": -2.1}, {"member": "Br", "note": "The added atoms lie on the surface, and break none of its back bonds.", "r²SCAN+rVV10": -2.4, "RPBE": -1.55, "rev-vdW-DF2": -2.02}, {"member": "I", "note": "The added atoms lie on the surface, and break none of its back bonds.", "r²SCAN+rVV10": -2.31, "RPBE": -1.41, "rev-vdW-DF2": -1.95}], "agreement": {"margin": 0.03, "all methods": {"on_each_member's_sign": {"agree": 4, "disagree": 0}, "on_each_pair's_order": {"agree": 6, "disagree": 0}}, "RPBE against r²SCAN+rVV10": {"on_each_member's_sign": {"agree": 4, "disagree": 0}, "on_each_pair's_order": {"agree": 6, "disagree": 0}, "mean_difference": 0.81, "mean_absolute_difference_as_percent_of_the_mean_size": 30.8, "mean_absolute_difference_in_changes_between_members_as_percent_of_their_mean_size": 24.8}, "rev-vdW-DF2 against r²SCAN+rVV10": {"on_each_member's_sign": {"agree": 4, "disagree": 0}, "on_each_pair's_order": {"agree": 6, "disagree": 0}, "mean_difference": 0.37, "mean_absolute_difference_as_percent_of_the_mean_size": 14.1, "mean_absolute_difference_in_changes_between_members_as_percent_of_their_mean_size": 6.5}}}, {"quantity": "the change of the work function, in eV", "methods_and_checks": ["r²SCAN+rVV10, on the lowest structures that a search on learned potentials and DFT's relaxations found. A mean or a change counts from the starting surface. RPBE and rev-vdW-DF2 are single points on the r²SCAN+rVV10 structures and lattice, and of those only rev-vdW-DF2 has dispersion. The cell keeps the untreated lattice, so a modified layer can be strained. Energies have no zero-point, thermal or spin–orbit terms, and none is a barrier. Against measurements, r²SCAN+rVV10 overbound atoms on metals by a mean 12% of their bonds (28% for halogens), where RPBE erred by 5%, and its shifts of levels were off by 38%. Both missed our marks."], "members": [{"member": "F", "r²SCAN+rVV10": 1.11, "RPBE": 1.08, "rev-vdW-DF2": 1.09}, {"member": "Cl", "r²SCAN+rVV10": 0.34, "RPBE": 0.37, "rev-vdW-DF2": 0.32}, {"member": "Br", "r²SCAN+rVV10": 0.18, "RPBE": 0.2, "rev-vdW-DF2": 0.13}, {"member": "I", "r²SCAN+rVV10": -0.13, "RPBE": -0.09, "rev-vdW-DF2": -0.19}], "agreement": {"margin": 0.03, "all methods": {"on_each_member's_sign": {"agree": 4, "disagree": 0}, "on_each_pair's_order": {"agree": 6, "disagree": 0}}, "RPBE against r²SCAN+rVV10": {"on_each_member's_sign": {"agree": 4, "disagree": 0}, "on_each_pair's_order": {"agree": 6, "disagree": 0}, "mean_difference": 0.015, "mean_absolute_difference_as_percent_of_the_mean_size": 6.8, "mean_absolute_difference_in_changes_between_members_as_percent_of_their_mean_size": 5.7}, "rev-vdW-DF2 against r²SCAN+rVV10": {"on_each_member's_sign": {"agree": 4, "disagree": 0}, "on_each_pair's_order": {"agree": 6, "disagree": 0}, "mean_difference": -0.0375, "mean_absolute_difference_as_percent_of_the_mean_size": 8.5, "mean_absolute_difference_in_changes_between_members_as_percent_of_their_mean_size": 3.9}}}, {"quantity": "the energy to take off Cu(g), in eV", "methods_and_checks": ["r²SCAN+rVV10. Each value is one local removal from the lowest structure that a search found, with ligands from within 5 Å. What stays behind was only relaxed, so a value is an upper bound, and can jump by several eV between members with the atom that was within reach and how well its hole heals. All the methods share those structures, so their agreement doesn't make such a jump a trend in etching. None has been checked against a measurement. RPBE and rev-vdW-DF2 are single points on the r²SCAN+rVV10 structures and lattice, and of those only rev-vdW-DF2 has dispersion. The cell keeps the untreated lattice, so a modified layer can be strained. Energies have no zero-point, thermal or spin–orbit terms, and none is a barrier."], "members": [{"member": "F", "note": "Bonds cut: 8 Cu–Cu and 1 Cu–F.", "r²SCAN+rVV10": 4.23, "RPBE": 2.99, "rev-vdW-DF2": 3.67}, {"member": "Cl", "note": "Bonds cut: 8 Cu–Cu and 1 Cu–Cl.", "r²SCAN+rVV10": 4.52, "RPBE": 3.15, "rev-vdW-DF2": 3.88}, {"member": "Br", "note": "Bonds cut: 8 Cu–Cu and 1 Cu–Br.", "r²SCAN+rVV10": 4.58, "RPBE": 3.22, "rev-vdW-DF2": 3.94}, {"member": "I", "note": "Bonds cut: 8 Cu–Cu and 1 Cu–I.", "r²SCAN+rVV10": 4.65, "RPBE": 3.31, "rev-vdW-DF2": 4.02}], "agreement": {"margin": 0.03, "all methods": {"on_each_member's_sign": {"agree": 4, "disagree": 0}, "on_each_pair's_order": {"agree": 6, "disagree": 0}}, "RPBE against r²SCAN+rVV10": {"on_each_member's_sign": {"agree": 4, "disagree": 0}, "on_each_pair's_order": {"agree": 6, "disagree": 0}, "mean_difference": -1.33, "mean_absolute_difference_as_percent_of_the_mean_size": 29.5, "mean_absolute_difference_in_changes_between_members_as_percent_of_their_mean_size": 31.1}, "rev-vdW-DF2 against r²SCAN+rVV10": {"on_each_member's_sign": {"agree": 4, "disagree": 0}, "on_each_pair's_order": {"agree": 6, "disagree": 0}, "mean_difference": -0.618, "mean_absolute_difference_as_percent_of_the_mean_size": 13.7, "mean_absolute_difference_in_changes_between_members_as_percent_of_their_mean_size": 18.9}}}, {"quantity": "the energy to take off CuX(g), in eV", "methods_and_checks": ["r²SCAN+rVV10. Each value is one local removal from the lowest structure that a search found, with ligands from within 5 Å. What stays behind was only relaxed, so a value is an upper bound, and can jump by several eV between members with the atom that was within reach and how well its hole heals. All the methods share those structures, so their agreement doesn't make such a jump a trend in etching. None has been checked against a measurement. RPBE and rev-vdW-DF2 are single points on the r²SCAN+rVV10 structures and lattice, and of those only rev-vdW-DF2 has dispersion. The cell keeps the untreated lattice, so a modified layer can be strained. Energies have no zero-point, thermal or spin–orbit terms, and none is a barrier."], "members": [{"member": "F", "note": "Bonds cut: 8 Cu–Cu and 1 Cu–F. It had 1 of its 1 ligand already.", "r²SCAN+rVV10": 4.11, "RPBE": 2.46, "rev-vdW-DF2": 3.36}, {"member": "Cl", "note": "Bonds cut: 8 Cu–Cu and 3 Cu–Cl. It had 1 of its 1 ligand already.", "r²SCAN+rVV10": 4.59, "RPBE": 2.79, "rev-vdW-DF2": 3.85}, {"member": "Br", "note": "Bonds cut: 8 Cu–Cu and 3 Cu–Br. It had 1 of its 1 ligand already.", "r²SCAN+rVV10": 4.71, "RPBE": 2.88, "rev-vdW-DF2": 3.97}, {"member": "I", "note": "Bonds cut: 8 Cu–Cu and 3 Cu–I. It had 1 of its 1 ligand already.", "r²SCAN+rVV10": 4.89, "RPBE": 2.97, "rev-vdW-DF2": 4.15}], "agreement": {"margin": 0.03, "all methods": {"on_each_member's_sign": {"agree": 4, "disagree": 0}, "on_each_pair's_order": {"agree": 6, "disagree": 0}}, "RPBE against r²SCAN+rVV10": {"on_each_member's_sign": {"agree": 4, "disagree": 0}, "on_each_pair's_order": {"agree": 6, "disagree": 0}, "mean_difference": -1.8, "mean_absolute_difference_as_percent_of_the_mean_size": 39.3, "mean_absolute_difference_in_changes_between_members_as_percent_of_their_mean_size": 34.1}, "rev-vdW-DF2 against r²SCAN+rVV10": {"on_each_member's_sign": {"agree": 4, "disagree": 0}, "on_each_pair's_order": {"agree": 6, "disagree": 0}, "mean_difference": -0.742, "mean_absolute_difference_as_percent_of_the_mean_size": 16.2, "mean_absolute_difference_in_changes_between_members_as_percent_of_their_mean_size": 1.2}}}, {"quantity": "the energy to take off CuX₂(g), in eV", "methods_and_checks": ["r²SCAN+rVV10. Each value is one local removal from the lowest structure that a search found, with ligands from within 5 Å. What stays behind was only relaxed, so a value is an upper bound, and can jump by several eV between members with the atom that was within reach and how well its hole heals. All the methods share those structures, so their agreement doesn't make such a jump a trend in etching. None has been checked against a measurement. RPBE and rev-vdW-DF2 are single points on the r²SCAN+rVV10 structures and lattice, and of those only rev-vdW-DF2 has dispersion. The cell keeps the untreated lattice, so a modified layer can be strained. Energies have no zero-point, thermal or spin–orbit terms, and none is a barrier."], "members": [{"member": "F", "note": "Bonds cut: 8 Cu–Cu and 3 Cu–F. It had 1 of its 2 ligands, and took 1 from other atoms.", "r²SCAN+rVV10": 4.37, "RPBE": 2.6, "rev-vdW-DF2": 3.7}, {"member": "Cl", "note": "Bonds cut: 8 Cu–Cu and 7 Cu–Cl. It had 1 of its 2 ligands, and took 1 from other atoms.", "r²SCAN+rVV10": 5.21, "RPBE": 3.01, "rev-vdW-DF2": 4.42}, {"member": "Br", "note": "Bonds cut: 8 Cu–Cu and 7 Cu–Br. It had 1 of its 2 ligands, and took 1 from other atoms.", "r²SCAN+rVV10": 5.47, "RPBE": 3.18, "rev-vdW-DF2": 4.64}, {"member": "I", "note": "Bonds cut: 8 Cu–Cu and 7 Cu–I. It had 1 of its 2 ligands, and took 1 from other atoms.", "r²SCAN+rVV10": 5.86, "RPBE": 3.38, "rev-vdW-DF2": 5.0}], "agreement": {"margin": 0.03, "all methods": {"on_each_member's_sign": {"agree": 4, "disagree": 0}, "on_each_pair's_order": {"agree": 6, "disagree": 0}}, "RPBE against r²SCAN+rVV10": {"on_each_member's_sign": {"agree": 4, "disagree": 0}, "on_each_pair's_order": {"agree": 6, "disagree": 0}, "mean_difference": -2.19, "mean_absolute_difference_as_percent_of_the_mean_size": 41.8, "mean_absolute_difference_in_changes_between_members_as_percent_of_their_mean_size": 46.9}, "rev-vdW-DF2 against r²SCAN+rVV10": {"on_each_member's_sign": {"agree": 4, "disagree": 0}, "on_each_pair's_order": {"agree": 6, "disagree": 0}, "mean_difference": -0.788, "mean_absolute_difference_as_percent_of_the_mean_size": 15.1, "mean_absolute_difference_in_changes_between_members_as_percent_of_their_mean_size": 12.9}}}]}